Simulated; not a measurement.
{"formula": "Sc4OsCd3", "space_group": "P4/mmm", "property": "orbital make-up of the electronic states", "method": {"name": "r²SCAN, with Löwdin's projections of the states", "program": "our DFT code", "known_error": "In our tests on 61 crystals, our DFT code and VASP agreed within 0.05 eV on a centre and 1 point on a share nine times in ten, but another choice of orbitals often changes a share by 10 to 60% of itself, and typically moves a centre by 0.1 eV, or by 0.3 for an early metal's d and 0.7 for a metal's p."}, "notes": ["Our DFT code projects the states on free atoms' orbitals, made orthogonal by Löwdin's method, and our own script averages over energy, so counts and shares are approximate.", "A shell's centre is the mean energy of the middle 80% of its filled states, over all its element's atoms, and its marks are the means around their 10% and 90% points. Its count includes its share of the bonds, so a formally empty shell has one too.", "In our tests against measurement (in arXiv:1505.05245 and arXiv:2007.11150), r²SCAN put the d states of Zn and Cd 1.6 to 3.2 eV too high.", "Energies are from the Fermi level, and states are counted down to −12 eV, or −17 for Sc 3d and Cd 4d. A shell may have gaps between its marks, so its centre is a mean and needn't be a level. Weight in a distant band can pull a mark far out, and the centre too.", "Densities of states are of both spins, and are converged to about 5%, except beside narrow peaks and in dips. Those at the Fermi level are averaged over about 0.1 eV, so beside a steep edge they take in its tail.", "The rest of the states lies in shells that aren't named, such as most elements' outer s, or in no orbital, as between the atoms. Most metals' empty p shells aren't projected on, so their neighbours' counts and shares take in part of that weight.", "The d shell of Sc is wide enough to take in part of the neighbours' states, so its weight in the filled states and at the Fermi level can be too high.", "These states are calculated without spin–orbit coupling, which would split Os 5d."], "structure": {"cell": {"a": 3.3, "c": 15.024}, "sites": [["Sc", "2g", 0, 0, 0.1004], ["Sc", "2g", 0, 0, 0.3666], ["Os", "1c", 0.5, 0.5, 0], ["Cd", "1d", 0.5, 0.5, 0.5], ["Cd", "2h", 0.5, 0.5, 0.2357]], "relaxed_in": "r²SCAN", "starting_structure": "a calculated one from the Alexandria database"}, "values": {"filled_shells": {"Sc 3d": {"electrons_per_atom": 2.0, "centre_eV": -1.63, "lower_mark_eV": -4.1, "upper_mark_eV": -0.2}, "Os 5d": {"electrons_per_atom": 7.2, "centre_eV": -2.17, "lower_mark_eV": -3.4, "upper_mark_eV": -1.1}, "Cd 4d": {"electrons_per_atom": 9.9, "centre_eV": -8.95, "lower_mark_eV": -9.2, "upper_mark_eV": -8.7}}, "states_at_the_fermi_level_per_eV_per_atom": 0.69, "mean_states_per_eV_per_atom_in_ranges_from_the_fermi_level": {"−1.5 to 0 eV": 0.7, "−0.3 to 0 eV": 0.64, "0 to 0.3 eV": 0.77, "0 to 1.5 eV": 0.67}, "shares_at_the_fermi_level_percent": {"Sc 3d": 67, "Os 5d": 3, "Cd 4d": 1, "the rest": 29}, "states_at_the_fermi_level_per_eV_per_atom_of_its_element": {"Sc 3d": 0.92, "Os 5d": 0.19, "Cd 4d": 0.016}}, "ground_state": {"method": "r²SCAN", "program": "our DFT code", "energy_above_hull_meV_per_atom": 8, "magnetic_order": "none"}, "notes_on_the_results": {"notes": ["Within 1.5 eV of the Fermi level the density of states, per eV and atom and averaged over about 0.1 eV, is highest (1.16) at the upper end of that range. Within 1.5 eV of the Fermi level it is lowest (0.43) at +0.75 eV."]}, "run_times": {"this_property": ["Our DFT code, r²SCAN single point with density of states (8 atoms, 363 k-points, 2,000-point k-mesh for the density of states): 8 s on 16 vCPUs (AMD EPYC)."]}}